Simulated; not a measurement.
{"formula": "MnP4O11", "space_group": "P2_1/c", "property": "electronic permittivity and Born charges", "method": {"name": "HSE06 perturbation theory, with the ions held, on the structure from r²SCAN+U (U = 1.7 eV on Mn), in its magnetic order", "program": "dft", "known_error": "In our tests of HSE06 on 15 magnetic insulators, beside four in which it gave no value or didn't finish, the electronic permittivity was typically 6% from the measured one, and no crystal's mean error was much over 10%, except in two compounds of Eu, whose values were 20 and 51% too high."}, "notes": ["The indices and the reflectance, at normal incidence, hold well below the gap and above the vibrations, and the polarisability is by Clausius and Mossotti's relation. A single permittivity is a mean over directions, and the single index and the reflectance follow from the mean electronic permittivity. The principal indices are listed lowest first, and the birefringence is their spread.", "Tensors have x along a and y in the plane of a and b, and a Born tensor is that of the atom at its site's listed position, with a row for each direction of the field. An element's sites are numbered in the structure's order.", "The structure's stability wasn't tested in HSE06.", "The remaining notes are on the crystal's structure and ground state.", "In our tests on oxides of divalent Mn or Ni, the gap in r²SCAN with a U was mostly too narrow, by up to 1.8 eV.", "r²SCAN+U can choose the wrong magnetic order, or give one to a crystal that really has none."], "caution": "The crystal's structure or ground state is in some doubt; see the notes after the results.", "values": {"electronic_permittivity": 2.37, "refractive_index": 1.54, "principal_refractive_indices": [1.523, 1.545, 1.552], "birefringence": 0.029, "reflectance_below_the_gap": 0.045, "electronic_polarisability_Å3_per_formula_unit": 16.4, "electronic_permittivity_tensor": [[2.32, 0, -0.01], [0, 2.39, 0], [-0.01, 0, 2.41]], "born_charges_e": [{"site": "Mn", "mean": 2.62, "tensor": [[2.74, -0.32, 0.37], [0.05, 2.39, 0.08], [0.06, 0.17, 2.73]]}, {"site": "P1", "mean": 3.64, "tensor": [[3.11, 0.48, 0.22], [-0.38, 4.08, -0.09], [-0.07, -0.2, 3.72]]}, {"site": "P2", "mean": 3.76, "tensor": [[3.09, -0.18, -0.02], [-0.14, 4.28, -0.27], [-0.33, 0, 3.9]]}, {"site": "P3", "mean": 3.6, "tensor": [[3.15, -0.48, -0.6], [0.07, 3.88, 0.19], [-0.06, 0.25, 3.78]]}, {"site": "P4", "mean": 3.46, "tensor": [[3.35, -0.25, -0.56], [-0.24, 3.52, 0.02], [0.01, 0.07, 3.51]]}, {"site": "O1", "mean": -1.36, "tensor": [[-1.11, 0.02, -0.35], [0.1, -1.06, 0.29], [-0.31, 0.28, -1.93]]}, {"site": "O2", "mean": -1.38, "tensor": [[-1.11, -0.18, -0.29], [-0.17, -1.23, -0.34], [-0.32, -0.38, -1.78]]}, {"site": "O3", "mean": -1.44, "tensor": [[-1.8, -0.36, 0.4], [-0.48, -1.36, 0.19], [0.42, 0.13, -1.17]]}, {"site": "O4", "mean": -1.42, "tensor": [[-1.85, 0.36, 0.45], [0.42, -1.19, -0.2], [0.5, -0.24, -1.23]]}, {"site": "O5", "mean": -1.65, "tensor": [[-1.09, -0.15, 0.31], [-0.08, -1.06, 0.59], [0.27, 0.55, -2.79]]}, {"site": "O6", "mean": -1.77, "tensor": [[-1.0, 0.16, 0.59], [0.15, -1.01, -0.32], [0.55, -0.3, -3.31]]}, {"site": "O7", "mean": -1.43, "tensor": [[-1.76, 0.42, -0.18], [0.51, -1.36, 0.21], [-0.38, 0.27, -1.17]]}, {"site": "O8", "mean": -1.44, "tensor": [[-1.77, -0.55, -0.2], [-0.61, -1.35, -0.17], [-0.34, -0.22, -1.19]]}, {"site": "O9", "mean": -1.76, "tensor": [[-1.47, -0.99, -0.41], [-1.17, -2.71, -0.65], [-0.32, -0.4, -1.11]]}, {"site": "O10", "mean": -1.65, "tensor": [[-1.47, -0.64, 0.09], [-1.0, -2.58, 0.12], [0.08, 0.06, -0.9]]}, {"site": "O11", "mean": -1.77, "tensor": [[-1.02, -0.39, 0.18], [-0.44, -3.24, 0.5], [0.24, 0.68, -1.06]]}]}, "structure": {"cell": {"a": 5.497, "b": 22.481, "c": 7.554, "beta": 109.76}, "sites": [["Mn", "4e", 0.003, 0.1133, 0.3707], ["P", "4e", 0.312, 0.0721, 0.8178], ["P", "4e", 0.3346, 0.679, 0.5546], ["P", "4e", 0.4003, 0.6962, 0.9634], ["P", "4e", 0.4033, 0.0335, 0.2057], ["O", "4e", 0.0857, 0.0745, 0.6475], ["O", "4e", 0.1047, 0.656, 0.4088], ["O", "4e", 0.1927, 0.6835, 0.0402], ["O", "4e", 0.2253, 0.0427, 0.3106], ["O", "4e", 0.2384, 0.0458, 0.9841], ["O", "4e", 0.2717, 0.6956, 0.7348], ["O", "4e", 0.3432, 0.5629, 0.2504], ["O", "4e", 0.3545, 0.1633, 0.4829], ["O", "4e", 0.4236, 0.1362, 0.8844], ["O", "4e", 0.4439, 0.5383, 0.6943], ["O", "4e", 0.4706, 0.7335, 0.4979]], "relaxed_in": "r²SCAN+U (U = 1.7 eV on Mn)", "starting_structure": "a calculated one from the Materials Project"}, "ground_state": {"method": "r²SCAN+U", "program": "dft", "energy_above_hull_meV_per_atom": 0, "magnetic_order": "ferromagnetic", "kind_of_order_is_decided_in_this_method": false}, "notes_on_the_results": {"notes": ["The remaining notes are on the crystal's structure and ground state.", "The magnetic order is undecided, since the lowest states are too close to rank with confidence.", "The gap depends on the order: in r²SCAN+U and on the same k-points, another state, with opposed spins and no net moment, has a gap that is 0.10 eV wider."]}, "run_times": {"this_property": ["HSE06 single point (64 atoms, 6 k-points, spin-polarised): 1.9 min on 16 vCPUs (AMD EPYC).", "HSE06 DFPT permittivity and Born charges with their ground state (64 atoms, 6 k-points, spin-polarised): 37 min on 32 vCPUs (AMD EPYC).", "Together these used 20 vCPU-hours."]}}